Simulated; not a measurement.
{"formula": "ScHfCuGa", "space_group": "F-43m", "property": "magnetic ground state among collinear orders", "method": {"name": "r²SCAN", "program": "dft", "known_error": "On metals with no moment on V to Ni or in an f shell in our tests, it told rightly whether a magnet has a net moment or is an antiferromagnet in 4 of 7, gave moments to 7 of 18 that have no magnetic order, and made weak magnets' moments several times too large. Its competing phases and elements may have used any of our builds. Put on one zero, their energies agreed within 0.13 meV per atom in nine of ten, but about one magnetic run in fifty ended in another state."}, "notes": ["The moments are spins alone, and a site's is that within a sphere whose radius is about 0.4 of its atom's shortest bond.", "The values with spin–orbit coupling rest on a further run, with no atom moved and the spins started along c. All the others leave it out."], "caution": "Some of these results are doubtful; see the notes after them.", "structure": {"cell": {"a": 6.552}, "sites": [["Sc", "4a", 0, 0, 0], ["Hf", "4b", 0.5, 0.5, 0.5], ["Cu", "4c", 0.25, 0.25, 0.25], ["Ga", "4d", 0.75, 0.75, 0.75]], "relaxed_in": "r²SCAN", "starting_structure": "a calculated one from the Alexandria database"}, "values": {"magnetic_order": "ferromagnetic", "kind_of_order_is_decided_in_this_method": false, "net_moment_μB_per_formula_unit": 0.87, "magnetisation_T": 0.14, "site_moments_μB": {"Sc": 0.26, "Hf": 0.25, "Cu": 0.05, "Ga": -0.03}, "spin_polarisation_at_fermi_level_percent": -10, "with_spin_orbit": {"sizes_of_spin_moments_μB": {"Sc": 0.26, "Hf": 0.25}, "net_spin_moment_μB_per_formula_unit": 0.87}, "without_it_on_the_same_k_points": {"sizes_of_spin_moments_μB": {"Sc": 0.26, "Hf": 0.25}, "net_spin_moment_μB_per_formula_unit": 0.87}, "list_of_orders": [{"order": "parallel spins", "energy_meV_per_magnetic_atom": 0}, {"order": "parallel spins (0.3 μB on only half of the Sc and 0.3 μB on only half of the Hf)", "energy_meV_per_magnetic_atom": 4.8}, {"order": "spins opposed in 1/3 of the Hf–Sc pairs at 3.28 Å (0.1 μB on Hf)", "energy_meV_per_magnetic_atom": 7.9}, {"order": "no moments", "energy_meV_per_magnetic_atom": 16.2}]}, "ground_state": {"method": "r²SCAN", "program": "dft", "energy_above_hull_meV_per_atom": 90}, "notes_on_the_results": {"notes": ["By their coarse meshes of k-points, the list's energies can be several meV off.", "The polarisation is averaged over about 0.1 eV, and is negative since it favours the minority spin.", "The magnetic order is undecided, since the lowest states are too close to rank with confidence. One of them has a net moment of 0.4 μB per formula unit, and the values are for another. DFT often gives a metal weak moments that the real one lacks, so this one's may not be real.", "This is the lowest state found from seven collinear starts. The list's distances and energies, per Sc or Hf atom, are from rougher runs with fewer k-points, on the structure relaxed from parallel spins. With the full k-points, and relaxed only where that promised a gain, the best other state lies 9.8 meV per Sc or Hf atom higher."]}}